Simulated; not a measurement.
{"formula": "AlAs", "space_group": "F-43m", "property": "a dopant's or impurity's charge states, levels and formation energy", "of": {"defect": "C on As's site"}, "series": ["Guests on As's site in AlAs (F-43m)", "C on As's site in different crystals"], "results": {"r²SCAN": {"method": {"name": "r²SCAN supercell at one k-point, searched from several starting structures in PBEsol, corrected for its size, and set against HSE06's band edges, with the energies of the states that are stable or nearly so from a larger supercell of 128 atoms", "program": "VASP 6.6.1 for the supercells and the alignment of the band edges, and our DFT code for the host's permittivities, gap in HSE06 and competing phases, with our own scripts for the search, the relaxations and the size correction", "known_error": "As it's run here, 23 levels of single acceptors were 0.20 eV from measured ones on average, or 48% of their mean depth, and mostly too deep. It gave no value for 1 more, which may be the harder ones. The tests of the method as it's run here weren't blind: the calculation, and our rules for which values count, were refined after results on those cases had been seen, though nothing was fitted to them. With earlier builds and no larger supercell, a blind test missed our pass mark on 15 acceptors, whose depths were 0.20 eV from measured ones on average (75% of the mean depth), and mostly too large. Formation energies were checked only for 8 interstitial 3d metals in Si, and were 0.43 eV (16%) from measured ones on average, and mostly too low.", "formation_energies": "They are VASP's, all raised by 0.01 eV, which is our DFT code's difference from it on single points at a charge of −1, each with its own elements. That is because VASP's PAW files here are lighter."}, "values": {"host_band_gap_in_HSE06_eV": 2.09, "stable_charges": [0, -1], "transition_levels": [{"charges": "0/-1", "rests_on": "a hydrogen-like model with r²SCAN's band mass", "above_valence_band_eV": 0.1, "below_conduction_band_eV": 1.99, "kind": "shallow acceptor"}], "formation_energy_with_fermi_level_at_valence_band_top_eV": {"0": 2.09, "-1": 2.19}, "formation_energy_with_fermi_level_in_mid_gap_eV": 1.14, "growth_for_these_energies": {"favours_the_defect": "most", "chemical_potentials_from_elements_at_0_K_eV": {"C": 0.0, "As": -0.87}, "in_equilibrium_with": ["elemental C", "solid Al₄C₃ from the Materials Project"]}}, "bader_charges": {"method": "Bader's partition of r²SCAN's density in our DFT code, on VASP's structures and spins, in units of e. They are usually much smaller than formal charges.", "by_the_cell's_charge": {"−1": {"guest": -2.9, "atom_that_it_replaces": -2.11, "nearest_neighbours": [{"element": "Al", "count": 4, "mean_charge": 2.14, "in_the_perfect_crystal": 2.11}]}}}, "second_code": {"method": "Our DFT code repeated the stable states in r²SCAN as single points on VASP's structures and spins, with its own PAW files and its own energies of the elements. It then searched each for a lower electronic state, with the spin free and the atoms held. The structures, the band edges, any change in a larger supercell and any hydrogen-like estimate are taken from the first calculation, so those aren't checked.", "formation_energy_from_the_elements_in_mid_gap": {"VASP_eV": 2.0, "dft_eV": 2.01, "difference_as_percent": 0.7}, "search_by_charge": {"−1": "It found no state more than 0.05 eV lower."}}}, "HSE06": {"method": {"name": "HSE06 supercell at one k-point, with the atoms relaxed from where r²SCAN left them after a search in PBEsol, and corrected for its size, with r²SCAN's changes of energy in a larger supercell of 128 atoms", "program": "Our DFT code, after the semilocal runs in VASP 6.6.1, with our own scripts for the search, the relaxations and the size correction", "known_error": "As it's run here, 22 levels of single acceptors were 0.12 eV from measured ones on average, or 29% of their mean depth. It gave no value for 2 more, which may be the harder ones. The tests of the method as it's run here weren't blind: the calculation, and our rules for which values count, were refined after results on those cases had been seen, though nothing was fitted to them."}, "values": {"host_band_gap_eV": 2.09, "stable_charges": [0, -1], "transition_levels": [{"charges": "0/-1", "rests_on": "a hydrogen-like model with r²SCAN's band mass", "above_valence_band_eV": 0.1, "below_conduction_band_eV": 1.99, "kind": "shallow acceptor"}]}}, "DD-RSH-CAM": {"method": {"name": "DD-RSH-CAM supercell at one k-point, with the atoms relaxed from where r²SCAN left them after a search in PBEsol, and corrected for its size, with r²SCAN's changes of energy in a larger supercell of 128 atoms", "program": "Our DFT code, after the semilocal runs in VASP 6.6.1, with our own scripts for the search, the relaxations and the size correction", "known_error": "As it's run here, 20 levels of single acceptors were 0.53 eV from measured ones on average, or 122% of their mean depth, and mostly too deep. We count that as a miss. It gave no value for 4 more, which may be the harder ones. The tests of the method as it's run here weren't blind: the calculation, and our rules for which values count, were refined after results on those cases had been seen, though nothing was fitted to them."}, "values": {"host_band_gap_eV": 2.23, "stable_charges": [0, -1], "transition_levels": [{"charges": "0/-1", "rests_on": "a hydrogen-like model with r²SCAN's band mass", "above_valence_band_eV": 0.1, "below_conduction_band_eV": 2.14, "kind": "shallow acceptor"}]}}}, "agreement": "The functionals r²SCAN, HSE06 and DD-RSH-CAM agree that this defect can turn negative (an acceptor level), and that it is stable at a charge of 0 and −1. A level counts here however deep it is, and needn't dope the crystal. The one level that can be compared is (0/−1): r²SCAN, HSE06 and DD-RSH-CAM make it shallow by the same hydrogen-like model, and differ by 1% of the gap. These results aren't independent: the hybrids start from r²SCAN's structures and spins, or from each other's, and try no other charge, and r²SCAN takes HSE06's band edges.", "formation_energy_from_the_elements_in_mid_gap": {"about": "The guest comes from its element at 0 K, and any atom that it replaces returns to its own, so no compound limits their chemical potentials. The Fermi level is in the middle of HSE06's gap, and each method has its own lowest charge there. The elements have r²SCAN's structures and magnetic orders in each method, but for weak moments and moves worth under 0.05 eV, and any change that r²SCAN found in a larger supercell is added in each. Unless it's noted otherwise, the r²SCAN and rev-vdW-DF2 values are VASP's, shifted by our DFT code's difference from it on single points in r²SCAN. The HSE06 value comes from the same code and supercells as its levels, with no dispersion forces. The rev-vdW-DF2 value comes from single points in VASP on r²SCAN's structures and spins, at each charge within 0.5 eV of the lowest in r²SCAN. HSE06's and rev-vdW-DF2's formation energies haven't been checked against measurements.", "r²SCAN": {"program": "VASP, shifted towards our DFT code", "charge": -1, "energy_eV": 2.01}, "HSE06": {"program": "our DFT code", "charge": -1, "energy_eV": 2.11, "by_charge_with_fermi_level_at_valence_band_top_eV": {"−1": 3.15}}, "rev-vdW-DF2": {"program": "VASP, shifted towards our DFT code", "charge": -1, "energy_eV": 1.58}, "agreement": {"on_the_sign": "they agree", "spread_eV": 0.53, "spread_as_percent_of_the_mean_size": 28}}, "explaining_quantities": {"about": "These are for the first supercell, and the charges that came out stable, except those whose energy is only an estimate. Each functional relaxes from the last one's structure, and stops once it's predicted to gain under 8 meV more (16 in r²SCAN, after its first step), so distances may be a few hundredths of an Å off its own minimum, or still the last one's. One k-point can split bonds that should be equal, by as much as 6% for a soft centre in a narrow gap, and so a splitting of that size doesn't show a real distortion. A guest's move off its site may be false too. Orbitals are Kohn–Sham ones at the supercell's one k-point, which misses the band edges, and count from that functional's own valence-band top with no correction for the cell's charge, so they aren't transition levels. The nearest atoms needn't all be bonded.", "host_band_edges_on_r²SCAN's_structure_with_the_mean_potentials_aligned": {"r²SCAN": {"valence_band_top_eV": 0.0, "conduction_band_bottom_eV": 1.81}, "HSE06": {"valence_band_top_eV": -0.24, "conduction_band_bottom_eV": 1.85}}, "host_static_permittivity_in_r²SCAN_principal_values": [10.2, 10.2, 10.2], "r²SCAN": {"moments_and_shares": "within VASP's atomic spheres", "nearest_atoms_of_the_replaced_atom_Å": {"Al": [2.46, 2.46, 2.46, 2.46]}, "by_charge": {"-1": {"nearest_atoms_Å": {"Al": [2.04, 2.04, 2.04, 2.04]}, "guest_off_its_site_Å": 0.01, "largest_move_of_a_host_atom_Å": 0.42, "the_cell's_moment_μB": 0, "highest_filled_orbital": {"eV": 0.03, "percent_on_the_guest": 2}, "lowest_empty_orbital": {"eV": 2.37, "percent_on_the_guest": 1}}}}, "HSE06": {"moments_and_shares": "Hirshfeld's and Voronoi's, in our DFT code", "nearest_atoms_of_the_replaced_atom_Å": {"Al": [2.46, 2.46, 2.46, 2.46]}, "by_charge": {"-1": {"nearest_atoms_Å": {"Al": [2.04, 2.04, 2.04, 2.04]}, "guest_off_its_site_Å": 0.01, "largest_move_of_a_host_atom_Å": 0.42, "the_cell's_moment_μB": 0, "highest_filled_orbital": {"eV": -0.02, "percent_on_the_guest": 2}, "lowest_empty_orbital": {"eV": 2.67, "percent_on_the_guest": 1}}}}, "DD-RSH-CAM": {"moments_and_shares": "Hirshfeld's and Voronoi's, in our DFT code", "nearest_atoms_of_the_replaced_atom_Å": {"Al": [2.46, 2.46, 2.46, 2.46]}, "by_charge": {"-1": {"nearest_atoms_Å": {"Al": [2.03, 2.04, 2.04, 2.04]}, "guest_off_its_site_Å": 0.01, "largest_move_of_a_host_atom_Å": 0.42, "the_cell's_moment_μB": 0, "highest_filled_orbital": {"eV": -0.02, "percent_on_the_guest": 1}, "lowest_empty_orbital": {"eV": 2.81, "percent_on_the_guest": 1}}}}}, "structure": {"host": {"relaxed_in": "r²SCAN", "relaxed_by": "our DFT code", "cell": {"a": 5.679}, "sites": [["Al", "4a", 0, 0, 0], ["As", "4c", 0.25, 0.25, 0.25]], "starting_structure": "a measured one from the Crystallography Open Database"}, "defect_in_r²SCAN": {"supercell_vectors_Å": [[-8.518, 0.0, 8.518], [0.0, 8.518, 8.518], [-8.518, 8.518, 0.0]], "the_16_nearest_atoms_from_the_guest_by_charge_Å": {"-1": [["Al", 1.18, 1.17, -1.18], ["Al", -1.18, -1.19, -1.17], ["Al", -1.18, 1.17, 1.19], ["Al", 1.18, -1.19, 1.18], ["As", -2.78, -0.02, -2.78], ["As", 0.03, 2.78, -2.78], ["As", -2.79, 2.78, 0.03], ["As", 2.79, -0.02, 2.78], ["As", 2.79, 2.78, -0.02], ["As", -0.02, 2.78, 2.79], ["As", 2.79, 0.01, -2.79], ["As", -0.01, -2.79, -2.79], ["As", 2.79, -2.79, 0.01], ["As", 0.01, -2.79, 2.79], ["As", -2.79, -2.79, -0.01], ["As", -2.79, 0.02, 2.79]]}}}, "notes": {"on all the methods": ["Charges from +1 to −1 were calculated, in a supercell of 54 atoms whose images lie 12.0 Å apart. There, at one mean-value k-point, away from Γ, VASP relaxed 14 defect structures with PBEsol, and then, with r²SCAN, the best at each charge that the defect held. A relaxation stops, often at its first step in the second functional, once it is predicted to gain under 4 meV more in the first or 8 meV in the second (16 after its first step), and that gain is counted. One that runs out of steps may have up to 50 meV left. The size correction (after Kumagai and Oba) uses a static permittivity of 10.3. Of the structures in PBEsol, 4 began from random distortions, at a charge of −1. Where PBEsol left other forms near the best there, the lowest few were relaxed in r²SCAN too. That stage found no clearly lower state that is counted.", "At a charge of −1, it has 4 Al at 2.04 Å, where As had 4 Al at 2.46 Å.", "Only the nearest neighbours are listed, so longer bonds may be left out.", "Every value leaves out spin–orbit coupling, which in r²SCAN narrows the host's gap by 0.09 eV (5%).", "The host was relaxed with its symmetry kept. On a coarser k-mesh that both codes took, VASP's gap with the supercell's PAW files differs from our DFT code's in HSE06 by +0.011 eV (+0.5%), and in DD-RSH-CAM by +0.055 eV (+2.5%). The conduction-band bottom is set by our DFT code's gap, so depths below it from VASP's cells would change by as much against VASP's own.", "DD-RSH-CAM's share of exact exchange comes from the electronic permittivity in r²SCAN, and wasn't made self-consistent. Fitted to the screening in the random-phase approximation on r²SCAN's bands, its inverse range is 1.19 Å⁻¹.", "The search can still miss a lower structure. In 91 settled defects of a random sample, twelve further random starting structures at each charge that they held lowered the least energy at some Fermi level by over 0.1 eV in 11, in r²SCAN's first supercell. The median of those falls was 0.4 eV (17% of the gap), and the largest 1.9 eV. Counting unstable charges too, 27 of 424 states fell by over 0.1 eV. This record's values include no such further random structures.", "To scale any error here, 0.1 eV is 4.8% of this crystal's gap in HSE06. The tests and other runs of ours that the methods' notes cite mostly used earlier builds of the programs."], "on r²SCAN": ["Aligned by the mean electrostatic potential, HSE06's valence-band top lies 0.24 eV below r²SCAN's, and its conduction-band bottom 0.05 eV above r²SCAN's, whose gap is 1.81 eV with the supercell's settings. Unless it is said below, a deep level stays put while those edges move, so its depth changes by that edge's shift.", "With r²SCAN, VASP also relaxed the states that are stable or nearly so in a larger supercell, of 128 atoms whose images lie 16.1 Å apart, and corrected them likewise. That changed their energies by −0.17 eV at −1. The results include those changes, while the structures are the first cell's. Any other charge takes the change of the nearest one that was repeated. Counting from the valence-band top, the first cell alone gave (0/−1) shallow, about 0.095 eV from the valence-band top by a hydrogen-like model. A still larger cell might move the formation energy by up to as much again, either way.", "The level (0/−1) is shallow: no deeper state of its hole was found by a search that began in PBEsol, and a hydrogen-like model with a calculated band mass of 0.73 free-electron masses binds it by roughly 0.095 eV.", "With the Fermi level at the valence-band top, the formation energy is 3.76 eV at a charge of +1. By these runs that charge is never stable, and in a larger cell the defect may not keep it.", "The chemical potentials rest on energies at 0 K in r²SCAN, by our DFT code, of the elements, the host and any competing phases, each relaxed within its symmetry and searched for lower magnetic states in small cells. Those phases were picked from lists of known and predicted crystals by earlier calculations and learned potentials' estimates, so one may have been missed. Unmeasured cells that seem to be only the host with a little of the guest weren't counted."], "on HSE06": ["Our DFT code then relaxed the perfect cell and three of the defect's structures in HSE06, on the same lattice. The perfect cell's atoms hardly moved. The valence-band top is the perfect cell's highest level, moved by HSE06's step from its k-point to the true top, and the gap of 2.1 eV is HSE06's by our DFT code.", "At each structure's end our DFT code searched for a lower electronic state, with the net spin free. The atoms were held in that search, so it can miss a state that is lower only once they have moved. For the states that count it found none more than 0.03 eV lower.", "With r²SCAN, VASP also relaxed the states that are stable or nearly so in a larger supercell, of 128 atoms whose images lie 16.1 Å apart, and corrected them likewise. That changed their energies by −0.17 eV at −1. HSE06 wasn't run in that cell, and its energies at those charges are given the same changes. Any other charge takes the change of the nearest one that was repeated.", "As the Fermi level rises through the gap, the defect's charge goes from 0 to −1. (0/−1) is shallow: no deeper state of its hole was found, and a hydrogen-like model with a calculated band mass of 0.73 free-electron masses binds it by roughly 0.095 eV. No positive state was found to be stable in the gap.", "Counting from the valence-band top, the study from r²SCAN's energies, in the same gap, has (0/−1) shallow, about 0.095 eV from the valence-band top by a hydrogen-like model.", "In HSE06 some of the charge is in a band at a charge of 0, so that state is left out.", "The defect's own relaxation in HSE06 gained 0.01 eV at +1 and 0.01 eV at −1.", "These further numbers aren't settled. A state at a charge of 0 isn't counted, since some of the charge is in a band. If it is counted, then by HSE06's own states, at +1, 0 and −1, (0/−1) lies 0.22 eV above the valence-band top. The energy of so spread a hole depends on the cell. At its one k-point, the perfect crystal's highest filled level lies 0.12 eV below the valence-band top, and the hole gains up to 0.11 eV by exchange with itself.", "A shallow level's depth isn't the hybrid's own, since the model takes the mass and permittivity that the study in r²SCAN used."], "on DD-RSH-CAM": ["Our DFT code then relaxed the perfect cell and three of the defect's structures in DD-RSH-CAM, on the same lattice. The perfect cell's atoms hardly moved. The valence-band top is the perfect cell's highest level, moved by DD-RSH-CAM's step from its k-point to the true top, and the gap of 2.2 eV is DD-RSH-CAM's by our DFT code. DD-RSH-CAM's share of exact exchange falls from 100% at short range to 12% at long range, which is the inverse of the crystal's electronic permittivity, and is half way between at 0.4 Å.", "At each structure's end our DFT code searched for a lower electronic state, with the net spin free. The atoms were held in that search, so it can miss a state that is lower only once they have moved. For the states that count it found none more than 0.03 eV lower.", "With r²SCAN, VASP also relaxed the states that are stable or nearly so in a larger supercell, of 128 atoms whose images lie 16.1 Å apart, and corrected them likewise. That changed their energies by −0.17 eV at −1. DD-RSH-CAM wasn't run in that cell, and its energies at those charges are given the same changes. Any other charge takes the change of the nearest one that was repeated.", "As the Fermi level rises through the gap, the defect's charge goes from 0 to −1. (0/−1) is shallow: no deeper state of its hole was found, and a hydrogen-like model with a calculated band mass of 0.73 free-electron masses binds it by roughly 0.095 eV. No positive state was found to be stable in the gap.", "Counting from the valence-band top, the study from r²SCAN's energies, in HSE06's gap of 2.1 eV, has (0/−1) shallow, about 0.095 eV from the valence-band top by a hydrogen-like model.", "In DD-RSH-CAM some of the charge is in a band at a charge of 0, so that state is left out.", "The defect's own relaxation in DD-RSH-CAM gained 0.01 eV at +1 and 0.01 eV at −1.", "These further numbers aren't settled. A state at a charge of 0 isn't counted, since some of the charge is in a band. If it is counted, then by DD-RSH-CAM's own states, at +1, 0 and −1, (0/−1) lies 0.34 eV above the valence-band top. The energy of so spread a hole depends on the cell. At its one k-point, the perfect crystal's highest filled level lies 0.12 eV below the valence-band top, and the hole gains up to 0.21 eV by exchange with itself.", "A shallow level's depth isn't the hybrid's own, since the model takes the mass and permittivity that the study in r²SCAN used."]}, "run_times": ["HSE06 single point, with a search for lower states, in our DFT code (54 atoms): 189 s on 8 vCPUs (AMD EPYC).", "HSE06 relaxation, with a search for lower states, in our DFT code, 4 runs (54 atoms): 86 to 559 s each on 8 vCPUs (AMD EPYC, Intel Xeon).", "HSE06 band edges of the host in our DFT code (2 atoms): 9 s on 16 vCPUs (Intel Xeon).", "DD-RSH-CAM single point, with a search for lower states, in our DFT code (54 atoms): 197 s on 8 vCPUs (AMD EPYC).", "DD-RSH-CAM relaxation, with a search for lower states, in our DFT code, 4 runs (54 atoms): 96 to 750 s each on 8 vCPUs (AMD EPYC, Intel Xeon).", "DD-RSH-CAM band edges of the host in our DFT code (2 atoms): 14 s on 16 vCPUs (Intel Xeon).", "HSE06 single point of a reference in our DFT code, 2 runs (2 to 4 atoms): 16 to 54 s each on 8 vCPUs (AMD EPYC).", "r²SCAN single point, with a search for lower states, in our DFT code, 2 runs (54 atoms): 31 s each on 8 vCPUs (AMD EPYC).", "r²SCAN single point of a reference in our DFT code, 2 runs (2 to 4 atoms): 4 to 5 s each on 8 vCPUs (AMD EPYC)."]}